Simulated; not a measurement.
{"step": "Co(tmeda)Cl* → CoCl* + tmeda*", "abbreviations": {"tmeda": "tetramethylethylenediamine, C6H16N2"}, "face": "CoSi₂(111)", "about": "Part of a network of reactions for the thermal atomic layer deposition of CoSi2 on itself. The slab was cut from the crystal at rev-vdW-DF2's lattice (a = 5.349 Å), and is 10.7 Å thick, with its lowest 50% of atoms held and Si outermost. In rev-vdW-DF2 it had the lowest surface energy of 18 endings of 9 low-index faces that aren't polar, each in its smallest cell, at chemical potentials midway between those of the film's equilibria with its two neighbouring solids. In rev-vdW-DF2's tests of this slab with Cl, CO and an adatom, a finer k-mesh than the energies' moved an energy of adsorption by up to 0.02 eV (1.6%), a wider cell (where the site was the same) by 0.01 eV (1.2%), and more held layers by 0.09 eV (7.5%), where the percentages are of those energies' mean size.", "method": "Plane-wave PAW DFT in our DFT code. rev-vdW-DF2 made the structures and vibrations, from starts that learned potentials proposed, and r²SCAN+rVV10, optB88-vdW and RPBE are single points on those structures. optB88-vdW is close kin to rev-vdW-DF2, so their agreement shows little, and RPBE has no dispersion, so it binds large fragments too weakly. A star marks what is adsorbed. Each fragment is alone in its cell on a clean face, where a film that grows is crowded and rough. Energies are electronic, with no zero-point energy unless they say so. The slab is Co48Si96, with its lowest 72 atoms held, in a cell of 1.49 nm² by 30 Å, with a dipole correction. Its k-mesh is 2×2 shifted for structures and 3×3 shifted for energies, which are extrapolated from a Gaussian smearing of 0.2 eV. Each energy had a search for lower electronic states. rev-vdW-DF2's also tested for a magnet, and the other methods have spin only where it found one. Wavenumbers are with the slab held still, so by the reduced mass the stretch of a bond to one of its atoms is too low, by up to about half where that atom is much the lighter. Reactants and products are each at their lowest found, and apart, from runs that aren't among those timed here. Atoms count as bonded within 1.22 times the sum of their covalent radii plus 0.1 Å, and hollows of different stacking aren't told apart.", "search": "The learned potential PET-MAD began 32 scans, and refined the lowest, which it also tried at 24 other places. Another learned potential climbed from 32 copies of the lowest tops. DFT tried 3 of the lowest paths, and a lower one may exist. Moves between sites and conformers are taken to be faster than the step. One calculator jumped between all these structures, which is the likely cause of any warning on its trajectory's energy.", "known_errors": ["Against 15 barriers of small molecules on Ru, Rh, Ir and NiAl, derived from measurements (three are those of functionals that match molecular beams, one of them RPBE), the mean absolute error was 0.41 eV (46% of the mean size) in rev-vdW-DF2, 0.50 (55%) in r²SCAN+rVV10, 0.35 (39%) in optB88-vdW and 0.16 (18%) in RPBE. On average rev-vdW-DF2 put the 7 from the gas 0.56 eV (77%) too low, the 5 splittings on the surface 0.29 eV (31%) too low and the 3 recombinations 0.28 eV (22%) too high. In rev-vdW-DF2, 29 differences between them of over 0.2 eV (0.87 on average) were 58% off, and 86% had the right sign. So rev-vdW-DF2 missed our pass mark (0.2 eV and 25%, with differences under 50% off and 85% right in sign). RPBE met it. Trends between faces are barely tested. No measured case had a halogen, a precursor or a large ligand, or was on Mo or a silicide.", "In all 26 whole reactions that were checked against tabulated enthalpies (of metal halides, carbonyls and RuO₄), all four methods put the way from the gaseous precursor to the film too far uphill, by a mean 1.6 to 1.9 eV a molecule (47% to 57% of the mean size). Their spread doesn't show this error, and how it's shared among the steps is unknown.", "A random 162 steps were searched again on PET-MAD alone, about three times as hard and from another seed. In rev-vdW-DF2 its top was over 0.1 eV lower (about 14% of a typical barrier) in 24, and that much higher in 11. Only 10 of the lower ones were converged saddles that lead to the products, and those were at most 0.5 eV lower.", "As a test of the program alone, VASP made r²SCAN+rVV10 single points on the same structures for 1099 steps of smaller fragments without spin. Its barriers differed from our DFT code's by a mean 0.004 eV (0.6% of their mean size), and by at most 0.03."], "outcome": "On the lowest proposed path DFT couldn't converge this step's saddle, so the barrier is only an estimate, which may be too high or too low. The top is no stationary point: DFT relaxed it with its reacting coordinates held where PET-MAD's path was highest, and with springs on any other bond within the adsorbate that was about to part. ", "reaction_energy_eV": {"rev-vdW-DF2": -0.23, "r²SCAN+rVV10": -0.15, "optB88-vdW": -0.21, "RPBE": -0.23, "range": "0.08 eV, 39% of their mean size (0.08 eV without RPBE)", "signs": "agree"}, "in_rev-vdW-DF2": {"apart": {"Co(tmeda)Cl*": "Co to 3 Co and 4 Si; N to 1 Si; Cl to 1 Si", "CoCl*": "Co to 3 Co and 4 Si; Cl to 1 Si", "tmeda*": "N to 1 Si (×2)"}, "at_the_top": {"bonds_to_the_slab_Å": {"Co1–Si(s)": [2.32, 2.36, 2.37, 2.37], "Co1–Co(s)": [2.6, 2.61, 2.69], "N17–Si(s)": [2.25], "Cl26–Si(s)": [2.36]}, "own_bonds_Å": {"C2–N6": 1.47, "N6–C7": 1.47, "N6–C11": 1.48, "C11–C14": 1.52, "C14–N17": 1.49, "N17–C18": 1.48, "N17–C22": 1.48, "Co1–Cl26": 2.31}, "bader_charge_e": -0.43, "bader_charges_e": {"Co1": 0.07, "C2": 0.32, "N6": -0.93, "C7": 0.3, "C11": 0.3, "C14": 0.28, "N17": -1.02, "C18": 0.28, "C22": 0.29, "Cl26": -0.6}, "work_function_eV": {"clean": 5.15, "with_it": 3.92}, "d_band_centre_of_the_bonded_atoms_when_clean_eV": -1.25, "largest_move_of_a_slab_atom_Å": 0.18, "wavenumbers_cm-1": "5i 67 71 88 103 120 132 142 151 170 176 191 196 212 238 264 267 272 289 304 314 339 417 434 443 488 505 769 798 847 967 987 1007 1018 1042 1056 1076 1085 1128 1130 1164 1177 1225 1236 1257 1306 1325 1380 1387 1392 1407 1413 1419 1420 1424 1426 1432 1440 1443 1447 1450 1456 2839 2856 2866 2902 2911 2916 2926 2972 3004 3004 3008 3015 3026 3042 3045 3059", "structure_Å": "Co1 0.00 0.00 0.82; C2 0.90 -0.02 4.19; H3 0.35 0.94 4.19; H4 1.52 -0.07 5.10; H5 0.16 -0.83 4.21; N6 1.73 -0.09 2.98; C7 2.65 1.07 2.99; H8 3.26 1.08 3.91; H9 2.06 2.00 2.93; H10 3.32 1.03 2.12; C11 2.52 -1.34 2.94; H12 3.12 -1.32 2.01; H13 3.25 -1.35 3.78; C14 1.62 -2.57 2.98; H15 0.71 -2.37 2.41; H16 1.33 -2.79 4.02; N17 2.21 -3.82 2.42; C18 1.32 -4.93 2.83; H19 1.67 -5.87 2.36; H20 1.33 -5.03 3.93; H21 0.30 -4.74 2.48; C22 3.57 -4.08 2.93; H23 3.91 -5.05 2.56; H24 3.56 -4.09 4.04; H25 4.27 -3.31 2.57; Cl26 -1.49 -1.10 2.21; Si(s) 0.04 -0.04 -1.54; Co(s) 1.09 -1.94 -0.69; Co(s) 1.10 1.84 -0.67; Co(s) -2.10 0.01 -0.70; Si(s) -1.07 -1.97 0.06; Si(s) -1.06 1.95 0.16; Si(s) 2.20 -0.04 -0.06; Si(s) 2.21 -3.78 0.16"}}, "notes": ["Whatever has over nine atoms other than H is in a wider cell than the rest. Each energy is taken against its own cell's clean slab."], "run_times": ["a search for a fragment's poses with the learned potential PET-MAD (170 atoms): 3,366 s on 16 vCPUs (Intel Xeon).", "a search for a step's saddles with the learned potential PET-MAD (170 atoms): 3,800 s on 16 vCPUs (AMD EPYC).", "rev-vdW-DF2 search for a saddle and its ends in our DFT code, with the learned potential PET-MAD choosing the steps, 2 runs (170 atoms): 1,709 to 7,786 s each on 16 vCPUs (AMD EPYC, Intel Xeon).", "rev-vdW-DF2 relaxation of a slab in our DFT code (144 atoms): 66 s on 16 vCPUs (AMD EPYC).", "rev-vdW-DF2 single point on a slab in our DFT code, with a search for lower electronic states, 2 runs (144 atoms): 41 to 635 s each on 16 vCPUs (AMD EPYC).", "r²SCAN+rVV10 single point on a slab in our DFT code, with a search for lower electronic states, 2 runs (144 to 170 atoms): 256 to 539 s each on 16 vCPUs (AMD EPYC, Intel Xeon).", "optB88-vdW single point on a slab in our DFT code, with a search for lower electronic states, 2 runs (144 to 170 atoms): 76 to 96 s each on 16 vCPUs (AMD EPYC).", "RPBE single point on a slab in our DFT code, with a search for lower electronic states, 2 runs (144 to 170 atoms): 65 to 102 s each on 16 vCPUs (AMD EPYC).", "searches for saddles and their ends with a learned potential, and not DFT (170 atoms): 14 s on one shared H100.", "rev-vdW-DF2 single point on a slab in our DFT code, with a search for lower electronic states (170 atoms): 2,738 s on 32 vCPUs (Intel Xeon).", "rev-vdW-DF2 force constants of an adsorbate by finite differences in our DFT code, 5 runs (170 atoms): 1,601 to 2,383 s each on 16 vCPUs (AMD EPYC)."]}